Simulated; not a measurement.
{"formula": "Ni5Pt7", "space_group": "Pmmm", "property": "band gap", "method": {"name": "HSE06, without phonons or spin–orbit coupling", "program": "dft", "known_error": "In our tests HSE06 closed several narrow gaps, of up to 0.3 eV, and an optical one of 0.75 eV. A zero can also be false where the real crystal has a lower symmetry."}, "notes": ["The remaining notes are on the crystal's structure and ground state.", "r²SCAN can give a metal moments that are too large, or that the real one lacks, and can choose the wrong order."], "values": {"band_gap_eV": 0.0}, "structure": {"cell": {"a": 2.713, "b": 7.573, "c": 8}, "sites": [["Ni", "1a", 0, 0, 0], ["Ni", "2p", 0.5, 0.2592, 0.5], ["Ni", "2r", 0, 0.5, 0.3511], ["Pt", "1e", 0, 0.5, 0], ["Pt", "2q", 0, 0, 0.3355], ["Pt", "4v", 0.5, 0.2555, 0.1761]], "relaxed_in": "r²SCAN", "starting_structure": "a calculated one from the Alexandria database"}, "ground_state": {"method": "r²SCAN", "program": "dft", "energy_above_hull_meV_per_atom": 78, "band_gap_eV": 0.0, "band_gap_with_spin_orbit_eV": 0.0, "magnetic_order": "ferromagnetic"}, "notes_on_the_results": {"notes": ["Neither spin has a gap at the Fermi level in HSE06.", "HSE06's result is from a start with a U on the d or f orbitals (but none in the result), which ends 14 meV per atom below the usual start, with no atom moved.", "The remaining notes are on the crystal's structure and ground state.", "Another structure of this formula, one from Alexandria in space group C2/m, lies 32 meV per atom below the crystal."]}, "run_times": {"this_property": ["HSE06 single point with band energies, 2 runs (12 atoms, 108 k-points, bands at 14 k-points, spin-polarised): 2.1 to 3.5 min each on 16 vCPUs (Intel Xeon).", "HSE06 single point (12 atoms, 108 k-points, spin-polarised): 2.9 min on 16 vCPUs (Intel Xeon).", "Together these used 2.3 vCPU-hours."]}}